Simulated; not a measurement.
{"series": "Exchange of OMe in Zr(MeCp)2Me(OMe) with a co-reactant, in the gas", "what_changes": "the co-reactant", "about": "These values are gathered from the members' own records, and the series may have further members that aren't given here. A pair of members is compared in the methods that have both. The methods disagree on it if two put it in opposite orders, each by more than any stated margin, and it's otherwise too close to tell if one is within that margin. Signs are counted likewise. A percentage is null where the mean size is within the margin. Agreement between methods doesn't show that they're right.", "quantities": [{"quantity": "the reaction's enthalpy at 298 K, in kJ/mol", "methods_and_checks": ["Single points, in Gaussian bases, on PBE0-D3(BJ) structures, with shared vibrational and spin–orbit terms. CCSD(T) is in a triple-zeta basis, with MP2's correction to quadruple zeta. A member may never have been made. The check that follows covers only the members that are marked as within it. On 30 measured exchange enthalpies (nearly all the mean, per ligand, of replacing all of a centre's halides, methyls or hydrides with HF or water), ωB97M-V is off by a mean of 5 kJ/mol (11%), and passes the marks that were set beforehand."], "members": [{"member": "HF, which leaves F on the centre and gives H–OMe", "ωB97M-V": -50.4, "PBE0-D3(BJ)": -47.6, "r²SCAN-D4": -52.8, "ωB97M(2)": -46.8, "CCSD(T)": -41.2}, {"member": "NH3, which leaves NH2 on the centre and gives H–OMe", "ωB97M-V": 66.4, "PBE0-D3(BJ)": 65.2, "r²SCAN-D4": 68.9, "ωB97M(2)": 66.6, "CCSD(T)": 65.1}, {"member": "H2O, which leaves OH on the centre and gives H–OMe", "ωB97M-V": 11.3, "PBE0-D3(BJ)": 12.8, "r²SCAN-D4": 10.9, "ωB97M(2)": 12.5, "CCSD(T)": 14.9}], "agreement": {"margin": 4.0, "all methods": {"on_each_member's_sign": {"agree": 3, "disagree": 0}, "on_each_pair's_order": {"agree": 3, "disagree": 0}}, "PBE0-D3(BJ) against ωB97M-V": {"on_each_member's_sign": {"agree": 3, "disagree": 0}, "on_each_pair's_order": {"agree": 3, "disagree": 0}, "mean_difference": 1.03, "mean_absolute_difference_as_percent_of_the_mean_size": 4.3, "mean_absolute_difference_in_changes_between_members_as_percent_of_their_mean_size": 3.4}, "r²SCAN-D4 against ωB97M-V": {"on_each_member's_sign": {"agree": 3, "disagree": 0}, "on_each_pair's_order": {"agree": 3, "disagree": 0}, "mean_difference": -0.1, "mean_absolute_difference_as_percent_of_the_mean_size": 4.1, "mean_absolute_difference_in_changes_between_members_as_percent_of_their_mean_size": 4.2}, "ωB97M(2) against ωB97M-V": {"on_each_member's_sign": {"agree": 3, "disagree": 0}, "on_each_pair's_order": {"agree": 3, "disagree": 0}, "mean_difference": 1.67, "mean_absolute_difference_as_percent_of_the_mean_size": 3.9, "mean_absolute_difference_in_changes_between_members_as_percent_of_their_mean_size": 2.9}, "CCSD(T) against ωB97M-V": {"on_each_member's_sign": {"agree": 3, "disagree": 0}, "on_each_pair's_order": {"agree": 3, "disagree": 0}, "mean_difference": 3.83, "mean_absolute_difference_as_percent_of_the_mean_size": 11.0, "mean_absolute_difference_in_changes_between_members_as_percent_of_their_mean_size": 9.0}}}, {"quantity": "the saddle point's enthalpy over the separate reactants at 298 K, in kJ/mol", "methods_and_checks": ["Single points, in Gaussian bases, on PBE0-D3(BJ) structures, with shared vibrational and spin–orbit terms. CCSD(T) is in a triple-zeta basis, with MP2's correction to quadruple zeta. A member may never have been made. The check that follows covers only the members that are marked as within it. A check on 9 measured activation energies (of β-hydride elimination from alkyls of B, Al and Ga, and of the decay of SiH4, Si2H6 and GeH4) missed its marks, as only 5 gave a saddle in PBE0. With ωB97M-V added for such saddles, 9 of the same cases give one, and ωB97M-V is off by a mean of 10 kJ/mol (6.3%), and most on Si2H6, whose saddle lies under its products. Its changes between like molecules are 83% off, and too few are clear for a verdict. Any complex of the two reactants isn't calculated here. Where a Lewis acid meets a base such as NH3 or H2O, the barrier from their complex can be higher by 100 kJ/mol or more."], "members": [{"member": "HF, which leaves F on the centre and gives H–OMe", "note": "The saddle lies below the separate reactants, which first bind to each other.", "ωB97M-V": -32.1, "PBE0-D3(BJ)": -30.9, "r²SCAN-D4": -38.1, "ωB97M(2)": -28.0, "CCSD(T)": -27.6}, {"member": "NH3, which leaves NH2 on the centre and gives H–OMe", "note": "PBE0-D3(BJ) gave no saddle here that could be followed down to both sides, so for this barrier the structures and vibrations of the saddle and the reactants are ωB97M-V's. In enthalpy the saddle lies below the separate products, so parting those takes more than this barrier.", "ωB97M-V": 63.5, "PBE0-D3(BJ)": 60.6, "r²SCAN-D4": 60.5, "ωB97M(2)": 64.1, "CCSD(T)": 60.5}, {"member": "H2O, which leaves OH on the centre and gives H–OMe", "note": "In enthalpy the saddle lies below the separate products, so parting those takes more than this barrier.", "ωB97M-V": 10.7, "PBE0-D3(BJ)": 9.8, "r²SCAN-D4": 3.9, "ωB97M(2)": 12.1, "CCSD(T)": 10.4}], "agreement": {"margin": 4.0, "all methods": {"on_each_member's_sign": {"agree": 2, "disagree": 0, "too_close_to_tell": 1}, "on_each_pair's_order": {"agree": 3, "disagree": 0}}, "PBE0-D3(BJ) against ωB97M-V": {"on_each_member's_sign": {"agree": 3, "disagree": 0}, "on_each_pair's_order": {"agree": 3, "disagree": 0}, "mean_difference": -0.867, "mean_absolute_difference_as_percent_of_the_mean_size": 4.7, "mean_absolute_difference_in_changes_between_members_as_percent_of_their_mean_size": 4.3}, "r²SCAN-D4 against ωB97M-V": {"on_each_member's_sign": {"agree": 2, "disagree": 0, "too_close_to_tell": 1}, "on_each_pair's_order": {"agree": 3, "disagree": 0}, "mean_difference": -5.27, "mean_absolute_difference_as_percent_of_the_mean_size": 14.9, "mean_absolute_difference_in_changes_between_members_as_percent_of_their_mean_size": 4.0}, "ωB97M(2) against ωB97M-V": {"on_each_member's_sign": {"agree": 3, "disagree": 0}, "on_each_pair's_order": {"agree": 3, "disagree": 0}, "mean_difference": 2.03, "mean_absolute_difference_as_percent_of_the_mean_size": 5.7, "mean_absolute_difference_in_changes_between_members_as_percent_of_their_mean_size": 3.7}, "CCSD(T) against ωB97M-V": {"on_each_member's_sign": {"agree": 3, "disagree": 0}, "on_each_pair's_order": {"agree": 3, "disagree": 0}, "mean_difference": 0.4, "mean_absolute_difference_as_percent_of_the_mean_size": 7.3, "mean_absolute_difference_in_changes_between_members_as_percent_of_their_mean_size": 7.8}}}]}